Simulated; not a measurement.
{"material": "amorphous Si₅₉Al₄₁ oxide", "family": "silicate glasses and oxynitrides", "design": {"base": "Si", "second": "Al", "second_percent": 41, "third": null, "third_percent": 0, "fourth": null, "fourth_percent": 0, "nitrogen": 0}, "nominal_atomic_percent": {"Al": 14.67, "O": 64.22, "Si": 21.11}, "method": "One cell of this glass, which learned potentials quenched from the melt and DFT then relaxed. One cell's values scatter about the glass's. Springs kept the hot anions from pairing. So fast a quench leaves more disorder than a real glass has, and the composition may really crystallise or unmix. VASP then calculated the cells in r²SCAN+rVV10 at one k-point, without spin. A cell counts as relaxed if no force is over 0.15 eV/Å. A learned potential proposes how the ions follow a strain or a field, and directions in which it slides are pinned. That can leave one cell's modulus a fifth too high. The moduli are Voigt's averages, an upper bound. Neighbours are counted within 1.32 times the cation's usual distance to its three nearest anions, and their means are over the cations. The mean bond length averages each kind of bond's median. The formation energy is from the elements' crystals and molecules, whose runs had their own cutoff and k-meshes, with no correction. The electrons' responses are plain r²SCAN's. The spectrum is of independent electrons on a finer mesh, with the empty bands raised by HSE06's shift. Tauc's line is fitted where α is 30,000 to 200,000 per cm, and no gap is given where it ends well below the cells' lowest transitions. The index is at 633 nm, from ε∞ in a finite field, with that spectrum's dispersion.", "check_against_measurements": {"summary": "Against measurements on dense films and bulk glasses of oxides and oxynitrides, this method's mean error, and its root-mean-square error in a change, were: density 1% low and 5% (45 cases); Young's modulus 18% low and 21% (29 cases); index 1% high and 3% (34 cases); dielectric constant κ 3% low and 37% (76 cases); Tauc gap 13% low and 23% (31 cases, and 1 with no value). Over amorphous materials of all sorts, they were 1% high and 2% for 50 bond lengths, and 1% high and 13% for 53 coordination numbers. No formation energy or thermal conductivity was compared.", "properties": {"density": {"bar": "met", "least_change_taken_as_resolved": "12%"}, "Young's modulus": {"bar": "missed, with an error in a change of 21% (23% among films), against a bar of 11% and 64% for predicting no change", "least_change_taken_as_resolved": "26%"}, "refractive index": {"bar": "missed, with an error in a change of 4.1% among films, against a bar of 3.5% and 19% for predicting no change", "least_change_taken_as_resolved": "7%"}, "dielectric constant κ": {"bar": "missed, with an error in a change of 37% (45% among films), against a bar of 15% and 90% for predicting no change", "least_change_taken_as_resolved": "45%"}, "Tauc gap": {"bar": "missed, with an error in a change of 23%, against a bar of 9% and 39% for predicting no change", "least_change_taken_as_resolved": "26%"}, "mean bond length": {"bar": "missed, with an error in a change of 2.7% among films, against a bar of 2% and 22% for predicting no change", "least_change_taken_as_resolved": "4%"}, "mean coordination number": {"bar": "missed, with an error in a change of 13% (15% among films), against a bar of 10% and 69% for predicting no change", "least_change_taken_as_resolved": "17%"}}}, "atoms_in_the_cell": {"Al": 14, "O": 63, "Si": 21}, "density_g_per_cm3": 2.517, "youngs_modulus_gpa": 89.289, "mean_coordination": 4.143, "mean_bond_length_angstrom": 1.698, "formation_energy_ev_per_atom": -3.02, "static_dielectric_constant": 5.135, "refractive_index": 1.537, "tauc_gap_ev": 6.272, "bulk_modulus_gpa": 48.234, "shear_modulus_gpa": 37.47, "electronic_dielectric_constant": 2.333, "hse06_gap_between_levels_at_gamma_ev": 5.555, "failures": [], "structure_from_the_learned_potential": {"cubic_cell_side_angstrom": 10.967, "positions_angstrom": {"Al": [[9.341, 0.088, 5.105], [3.287, 5.154, 7.75], [1.176, 0.572, 4.562], [3.49, 7.873, 8.495], [9.662, 2.514, 6.987], [5.694, 3.486, 7.12], [0.339, 5.072, 2.546], [0.466, 4.801, 5.86], [5.324, 8.573, 2.05], [3.534, 3.3, 10.349], [7.926, 9.212, 7.565], [6.683, 1.092, 6.339], [4.901, 1.989, 1.7], [3.19, 1.733, 6.746]], "O": [[4.285, 6.71, 7.257], [10.64, 3.512, 2.799], [2.057, 10.444, 0.727], [5.739, 2.897, 2.919], [2.09, 6.663, 8.25], [6.337, 4.741, 8.049], [1.034, 5.405, 4.231], [10.679, 7.35, 9.294], [3.313, 6.94, 4.859], [5.87, 9.327, 0.519], [8.131, 7.296, 3.822], [1.969, 3.093, 9.691], [6.515, 0.698, 1.793], [0.055, 10.29, 5.361], [0.528, 0.893, 10.063], [10.25, 3.532, 5.491], [10.525, 7.667, 4.681], [8.295, 2.7, 3.832], [10.113, 6.263, 2.416], [3.483, 4.728, 3.502], [3.66, 8.975, 2.244], [6.347, 2.96, 5.589], [3.95, 4.92, 9.55], [2.109, 1.717, 5.417], [2.457, 1.096, 8.172], [4.23, 5.713, 1.048], [1.88, 10.594, 3.355], [7.357, 3.191, 9.972], [3.916, 0.675, 2.076], [6.236, 1.964, 7.984], [8.928, 9.344, 6.013], [9.916, 8.838, 2.494], [5.973, 6.711, 5.225], [7.06, 4.924, 3.849], [6.164, 6.43, 10.388], [10.785, 9.406, 10.788], [4.003, 9.468, 8.109], [8.593, 10.829, 3.375], [2.299, 4.907, 6.15], [10.628, 0.285, 1.57], [0.138, 2.285, 7.864], [10.475, 1.336, 4.291], [6.594, 0.639, 4.652], [6.554, 10.312, 7.144], [8.62, 1.175, 6.334], [4.605, 0.642, 6.473], [6.833, 0.491, 10.111], [8.628, 3.604, 7.723], [1.734, 5.115, 1.567], [7.166, 7.795, 8.252], [8.376, 5.634, 9.402], [4.724, 8.954, 5.752], [5.817, 6.975, 2.568], [10.849, 5.708, 7.17], [4.977, 2.219, 10.482], [3.824, 7.509, 10.111], [8.482, 7.904, 10.541], [9.225, 9.57, 8.656], [0.437, 8.291, 7.028], [8.363, 10.24, 0.84], [3.945, 3.439, 7.253], [3.601, 3.284, 1.207], [6.328, 9.447, 3.188]], "Si": [[4.896, 10.067, 6.926], [9.774, 8.611, 9.827], [10.509, 8.807, 5.809], [2.633, 5.511, 4.626], [9.438, 10.27, 2.013], [6.723, 6.504, 3.776], [0.49, 6.949, 7.97], [7.719, 4.313, 8.798], [2.91, 10.386, 2.139], [9.889, 2.826, 3.99], [3.247, 4.748, 1.874], [0.57, 10.769, 0.269], [6.37, 1.955, 9.637], [6.799, 3.352, 4.012], [6.828, 10.574, 0.503], [1.251, 1.824, 8.941], [4.582, 6.186, 10.522], [4.621, 7.353, 5.75], [9.635, 7.472, 3.306], [7.492, 6.987, 9.625], [6.862, 10.904, 3.287]]}}, "structure_relaxed_by_dft": {"cubic_cell_side_angstrom": 10.924, "positions_angstrom": {"Al": [[9.301, 0.077, 5.092], [3.253, 5.114, 7.739], [1.17, 0.577, 4.55], [3.473, 7.822, 8.48], [9.604, 2.504, 6.935], [5.687, 3.499, 7.087], [0.313, 5.059, 2.521], [0.438, 4.765, 5.843], [5.296, 8.531, 2.02], [3.529, 3.288, 10.304], [7.897, 9.182, 7.547], [6.635, 1.087, 6.309], [4.879, 1.973, 1.677], [3.184, 1.745, 6.698]], "O": [[4.256, 6.67, 7.232], [10.596, 3.486, 2.754], [2.07, 10.458, 0.727], [5.703, 2.903, 2.885], [2.078, 6.597, 8.252], [6.319, 4.743, 8.042], [0.999, 5.366, 4.214], [10.637, 7.326, 9.285], [3.268, 6.907, 4.838], [5.852, 9.279, 0.495], [8.096, 7.31, 3.834], [1.998, 3.107, 9.555], [6.497, 0.707, 1.764], [0.07, 10.26, 5.371], [0.528, 0.936, 10.021], [10.179, 3.513, 5.444], [10.505, 7.641, 4.671], [8.251, 2.66, 3.784], [10.038, 6.243, 2.402], [3.45, 4.671, 3.504], [3.63, 8.906, 2.218], [6.322, 2.972, 5.555], [3.958, 4.892, 9.518], [2.102, 1.75, 5.37], [2.439, 1.06, 8.099], [4.234, 5.64, 1.061], [1.868, 10.532, 3.359], [7.353, 3.171, 9.941], [3.937, 0.645, 2.12], [6.213, 1.969, 7.945], [8.901, 9.303, 6.003], [9.904, 8.823, 2.491], [5.923, 6.654, 5.192], [7.078, 4.912, 3.813], [6.159, 6.403, 10.381], [10.767, 9.397, 10.755], [3.976, 9.421, 8.086], [8.546, 10.781, 3.372], [2.264, 4.87, 6.142], [10.591, 0.328, 1.571], [0.136, 2.285, 7.789], [10.431, 1.315, 4.264], [6.531, 0.654, 4.623], [6.525, 10.267, 7.118], [8.565, 1.164, 6.308], [4.589, 0.646, 6.443], [6.825, 0.474, 10.042], [8.592, 3.604, 7.676], [1.719, 5.114, 1.557], [7.162, 7.757, 8.232], [8.374, 5.613, 9.397], [4.692, 8.919, 5.72], [5.813, 6.945, 2.534], [10.78, 5.677, 7.151], [4.974, 2.21, 10.463], [3.809, 7.469, 10.101], [8.456, 7.891, 10.537], [9.192, 9.557, 8.64], [0.463, 8.252, 7.023], [8.344, 10.207, 0.834], [3.939, 3.424, 7.217], [3.537, 3.229, 1.2], [6.283, 9.414, 3.161]], "Si": [[4.867, 10.025, 6.903], [9.744, 8.597, 9.811], [10.489, 8.773, 5.808], [2.595, 5.47, 4.615], [9.413, 10.252, 2.014], [6.707, 6.483, 3.755], [0.483, 6.903, 7.962], [7.708, 4.305, 8.776], [2.905, 10.334, 2.145], [9.842, 2.801, 3.944], [3.219, 4.7, 1.874], [0.579, 10.77, 0.273], [6.36, 1.944, 9.595], [6.772, 3.346, 3.975], [6.81, 10.528, 0.486], [1.249, 1.822, 8.865], [4.579, 6.148, 10.502], [4.581, 7.316, 5.723], [9.6, 7.461, 3.303], [7.481, 6.961, 9.616], [6.818, 10.87, 3.266]]}}, "run_times": ["melt and quench on the learned potential PET-MAD-S 1.6 (with VASP's single points, to correct its pressure), 6 runs (98 to 103 atoms): 2,719 to 3,945 s each on 4 vCPUs (Intel Xeon).", "r²SCAN+rVV10 relaxation in VASP, 6 runs (98 to 103 atoms): 172 to 401 s each on 16 vCPUs (AMD EPYC, Intel Xeon).", "r²SCAN response to a field in VASP, 4 runs (98 to 103 atoms): 1,221 to 1,732 s each on 16 vCPUs (AMD EPYC).", "r²SCAN+rVV10 force constants in VASP, 4 runs (98 to 103 atoms): 398 to 579 s each on 16 vCPUs (AMD EPYC, Intel Xeon).", "r²SCAN+rVV10 elastic constants in VASP, 6 runs (98 to 103 atoms): 615 to 995 s each on 16 vCPUs (AMD EPYC, Intel Xeon).", "HSE06 levels in VASP, 4 runs (98 to 103 atoms): 61 to 290 s each on 16 vCPUs (AMD EPYC, Intel Xeon).", "r²SCAN optical spectrum in VASP, 4 runs (98 to 103 atoms): 376 to 1,149 s each on 16 vCPUs (AMD EPYC, Intel Xeon).", "r²SCAN response to a field in VASP (again, by damped steps, as the Born charges had missed their sum rule), 2 runs (98 to 103 atoms): 1,344 to 1,380 s each on 16 vCPUs (AMD EPYC, Intel Xeon)."]}